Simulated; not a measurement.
{"title": "Hf dissolved in NbAl₃", "series": ["Guests in NbAl₃, on the Al site", "Guests in NbAl₃, on the Nb site", "Hf in intermetallic compounds, on a host atom's site"], "method": "Plane-wave PAW DFT in our DFT code, in a neutral periodic cell of the ideal crystal, of fixed size, at 0 K, with no zero-point energy or spin–orbit coupling. The learned potential PET-OMat-S 1.0 proposed starting structures, and gives none of the values. r²SCAN relaxed them with quicker settings: a 2×2×2 k-mesh, a smearing of 0.2 eV, coarser grids, larger cores for a host's late metals, and plane waves that fade out around 390 eV. r²SCAN's energies are single points at those structures, on a 6×6×5 mesh (interpolated from a coarser one) with that cutoff at 390 eV and a search for lower electronic and magnetic states, and are extrapolated from a smearing of 0.1 eV to none. PBEsol, RPBE and optB86b-vdW gave single points on the coarse mesh, with spin only where r²SCAN has moments and with those structures stretched to each one's own lattice, and take r²SCAN's correction for the mesh.", "definitions": "A solution energy is that of putting one guest atom in the crystal, and is positive where that costs energy. The guest comes from hexagonal close-packed Hf. A removed host atom goes to a reservoir at either of two limits. Each is where the host meets that pure element (body-centred cubic Nb; face-centred cubic Al) or, if that comes first, where the other element's vacancies cost nothing. Each method has its own limits, which are named as in r²SCAN. These are outer bounds, which ignore antisites, the host's other compounds and any that the guest would form. A relaxation volume is by how much the defect would swell the crystal at a fixed shape (which the bulk modulus also assumes), from the cell's pressure. The strain energy is roughly what that swelling would take off the solution energy, and hasn't been taken off. A route's highest saddle includes the making of any vacancy, and so is its activation energy in equilibrium, along its easiest direction. Routes and sites that aren't listed aren't compared, and may be lower.", "known_errors": "These solution energies haven't been checked against measurements. In compounds, activation energies were on average 51% off the measured ones, and 9 of 10 were too high. That misses our mark for the values. In tests, a final mesh 1.6 times as dense moved 9 solution energies by 0.03 eV on average (0.9% of their size, and 0.06 eV at most). Cells of twice the size moved 15 solution energies by 0.05 eV on average (1.4% of their size, and 0.19 eV at most). VASP in our DFT code's place moved 9 solution energies by 0.01 eV on average (0.3% of their size, and 0.03 eV at most).", "doubts": ["Some of these results are doubtful; see the notes after them."], "host": {"name": "NbAl₃", "structure": "TiAl₃ type", "space_group": "I4/mmm (139)", "r²SCAN lattice constants, Å": [3.835, 3.835, 8.579], "r²SCAN bulk modulus, GPa": 136, "supercell": "108 sites, at least 11.5 Å from their images", "formation energy, eV per atom": {"r²SCAN": -0.48, "PBEsol": -0.42, "RPBE": -0.42, "optB86b-vdW": -0.42}, "r²SCAN mean Bader charges, e": {"Nb": -0.58, "Al": 0.19}, "r²SCAN chemical potentials, in eV from the pure elements'": {"Nb-rich": {"Nb": 0.0, "Al": -0.64}, "Al-rich": {"Nb": -1.93, "Al": 0.0}}}, "sites": {"on the Nb site": {"solution energy, eV": {"against pure Nb": {"r²SCAN": 0.43, "PBEsol": 0.27, "RPBE": 0.35, "optB86b-vdW": 0.27}, "Nb-rich": {"r²SCAN": 0.43, "PBEsol": 0.27, "RPBE": 0.35, "optB86b-vdW": 0.27}, "Al-rich": {"r²SCAN": -1.49, "PBEsol": -1.43, "RPBE": -1.32, "optB86b-vdW": -1.41}}, "agreement": "r²SCAN, PBEsol, RPBE and optB86b-vdW put its value against pure Nb from 0.27 to 0.43 eV, a spread of 37% of r²SCAN's value.", "in r²SCAN": {"guest's nearest atoms' distances, Å": {"Al": [2.74, 2.74, 2.74, 2.74, 2.89, 2.89, 2.89, 2.89, 2.89, 2.89, 2.89, 2.89]}, "guest's Bader charge, e": 0.47, "guest's Bader volume, Å³": 17.1, "guest's moment, μB": 0.0, "relaxation volume, Å³": 4.8, "those distances in the perfect crystal, Å": {"Al": [2.71, 2.71, 2.71, 2.71, 2.88, 2.88, 2.88, 2.88, 2.88, 2.88, 2.88, 2.88]}, "guest's distance from the site, Å": 0.0, "largest move of a host atom, Å": 0.03, "strain energy of the fixed cell, eV": 0.01, "atoms around the guest (x y z from it, Å)": "Al -1.93 -1.93 0.00; Al 1.93 1.94 0.00; Al 1.94 -1.94 0.00; Al -1.94 1.94 0.00; Al -1.93 0.00 2.15; Al 1.93 0.00 2.15; Al 0.00 -1.93 2.15; Al 0.00 -1.93 -2.15; Al 0.00 1.93 2.15; Al -1.93 0.00 -2.15; Al 1.93 0.00 -2.15; Al 0.00 1.93 -2.15"}}, "on the Al site": {"solution energy, eV": {"against pure Al": {"r²SCAN": 0.91, "PBEsol": 0.85, "RPBE": 0.86, "optB86b-vdW": 0.84}, "Nb-rich": {"r²SCAN": 0.27, "PBEsol": 0.28, "RPBE": 0.3, "optB86b-vdW": 0.28}, "Al-rich": {"r²SCAN": 0.91, "PBEsol": 0.85, "RPBE": 0.86, "optB86b-vdW": 0.84}}, "agreement": "r²SCAN, PBEsol, RPBE and optB86b-vdW put its value against pure Al from 0.84 to 0.91 eV, a spread of 8% of r²SCAN's value.", "in r²SCAN": {"guest's nearest atoms' distances, Å": {"Nb": [2.81, 2.81, 2.81, 2.81], "Al": [2.9, 2.9, 2.9, 2.9, 2.9, 2.9, 2.9, 2.9]}, "guest's Bader charge, e": 0.84, "guest's Bader volume, Å³": 15.6, "guest's moment, μB": 0.0, "relaxation volume, Å³": 8.5, "those distances in the perfect crystal, Å": {"Nb": [2.71, 2.71, 2.71, 2.71], "Al": [2.88, 2.88, 2.88, 2.88, 2.88, 2.88, 2.88, 2.88]}, "guest's distance from the site, Å": 0.0, "largest move of a host atom, Å": 0.1, "strain energy of the fixed cell, eV": 0.02, "atoms around the guest (x y z from it, Å)": "Nb -1.99 -1.99 0.00; Nb 1.99 -1.99 0.00; Nb 1.99 1.99 0.00; Nb -1.99 1.99 0.00; Al 1.96 0.00 -2.14; Al -1.96 0.00 -2.14; Al 0.00 -1.96 -2.14; Al 0.00 1.96 -2.14; Al 1.96 0.00 2.14; Al 0.00 1.96 2.14; Al -1.96 0.00 2.14; Al 0.00 -1.96 2.14", "each Wyckoff site's energy over the lowest, with the quicker settings, eV": [["2b", 0.0], ["4d", 0.6]]}}}, "compared": {"Nb-rich": {"lowest of these sites": {"r²SCAN": "Al site", "PBEsol": "Nb site", "RPBE": "Al site", "optB86b-vdW": "Nb site"}, "each route's highest saddle over the guest on its lowest site, eV": {"by Al vacancies": {"r²SCAN": 2.97, "PBEsol": 2.8, "RPBE": 2.51, "optB86b-vdW": 2.64}}}, "Al-rich": {"lowest of these sites": {"r²SCAN": "Nb site", "PBEsol": "Nb site", "RPBE": "Nb site", "optB86b-vdW": "Nb site"}, "each route's highest saddle over the guest on its lowest site, eV": {"by Al vacancies": {"r²SCAN": 6.01, "PBEsol": 5.63, "RPBE": 5.26, "optB86b-vdW": 5.44}}}}, "notes_on_the_results": {"doubts": ["The route by Al vacancies has doubts, which its own record lists."]}, "run_times": ["r²SCAN relaxation of the perfect supercell, in our DFT code (108 atoms): 38 s on 16 vCPUs (AMD EPYC).", "r²SCAN single points at the full cutoff, on the fine mesh with a search for lower electronic states, and on the coarse mesh, in our DFT code, 3 runs (108 atoms): 27 to 31 s each on one H100.", "single points in PBEsol, RPBE, optB86b-vdW, in our DFT code, 3 runs (108 atoms): 10 to 16 s each on one H100.", "relaxations of a reference crystal or molecule in each functional, in our DFT code, 8 runs (1 to 4 atoms): 5 to 50 s each on 8 vCPUs (AMD EPYC, Intel Xeon).", "a search for single sites' forms with the learned potential PET-OMat-S 1.0, which only proposes structures, 2 runs (108 atoms): 40 to 66 s each on 4 vCPUs (AMD EPYC).", "r²SCAN relaxations of one site, in our DFT code, 2 runs (108 atoms): 42 to 104 s each on 8 vCPUs (AMD EPYC 9755)."]}